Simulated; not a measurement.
{"formula": "Mg3Si4O10(O2)", "space_group": "Cc", "property": "band gap", "method": {"name": "HSE06, without phonons or spin–orbit coupling, but for the values that name the coupling", "program": "dft"}, "structure": {"cell": {"a": 5.391, "b": 9.093, "c": 18.757, "beta": 96.66}, "sites": [["Mg", "4a", 0, 0.0072, 0], ["Mg", "4a", 0.0324, 0.3366, 0.4999], ["Mg", "4a", 0.0645, 0.3197, 0.9993], ["Si", "4a", 0.2662, 0.4951, 0.6488], ["Si", "4a", 0.2667, 0.1689, 0.1485], ["Si", "4a", 0.2973, 0.3421, 0.3508], ["Si", "4a", 0.2989, 0.3219, 0.8509], ["O", "4a", 0.029, 0.2681, 0.3228], ["O", "4a", 0.0308, 0.2465, 0.8239], ["O", "4a", 0.2314, 0.4937, 0.5611], ["O", "4a", 0.2348, 0.1715, 0.061], ["O", "4a", 0.2647, 0.3371, 0.1776], ["O", "4a", 0.2527, 0.1322, 0.5338], ["O", "4a", 0.3124, 0.0405, 0.4657], ["O", "4a", 0.2999, 0.4896, 0.8219], ["O", "4a", 0.3286, 0.3446, 0.4383], ["O", "4a", 0.3342, 0.3207, 0.9386], ["O", "4a", 0.5341, 0.4194, 0.6762], ["O", "4a", 0.5352, 0.0952, 0.1762]], "relaxed_in": "r²SCAN+rVV10", "starting_structure": "a calculated one from the Alexandria database"}, "values": {"band_gap_eV": 5.52, "gap_type": "direct", "valence_top_at": "Γ", "conduction_bottom_at": "Γ", "least_direct_gap_eV": 5.52, "band_gap_with_spin_orbit_eV": 5.52}, "ground_state": {"method": "r²SCAN+rVV10", "program": "dft", "energy_above_hull_meV_per_atom": 118, "band_gap_eV": 3.77, "magnetic_order": "none"}, "notes_on_the_results": {"notes": ["Spin–orbit coupling doesn't change the gap in r²SCAN on this structure, and so is taken not to change HSE06's.", "The remaining notes are on the crystal's structure and ground state.", "Another structure of this formula, one from the Materials Project in space group P-1, lies 7 meV per atom below the crystal."], "on_the_method": {"known_error": "In our tests on crystals other than halides to which it gave 4 to 6 eV, HSE06 missed 14 measured band gaps by 0.4 eV on average, nearly always too narrow, and 28 edges of absorption by as much, either way."}}, "run_times": {"this_property": ["HSE06 single point with band energies (38 atoms, 12 k-points, bands at 3 k-points): 53 s on 16 vCPUs (Intel Xeon).", "r²SCAN single point (38 atoms, 24 k-points): 25 s on 4 vCPUs (AMD EPYC).", "r²SCAN single point (38 atoms, 98 k-points): 22 s on 16 vCPUs (AMD EPYC).", "r²SCAN single point with band energies, 2 runs (38 atoms, 24 k-points): 13 s (bands at 10 k-points) and 31 s (bands at 61 k-points) on 16 vCPUs (AMD EPYC).", "r²SCAN+SOC single point with band energies (38 atoms, 24 k-points, with a search for the band edges over many further k-points): 2.0 min on 16 vCPUs (AMD EPYC).", "Together these used 66 vCPU-minutes.", "Of these, the runs added for a study of the band edges with spin–orbit coupling (methods run: r²SCAN, r²SCAN+SOC) used 52 vCPU-minutes.", "A calculation may also rest on runs that weren't added for it."]}}